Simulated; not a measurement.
{"series": "N at the O vacancy of amorphous HfO₂ in a stack of amorphous HfO₂ on amorphous In₂O₃, by its depth at interface 1, amorphous In₂O₃ under amorphous HfO₂", "what_changes": "its depth, and with it the local bonds and strain, which differ from site to site", "about": "These values are gathered from the members' own records, and the series may have further members that aren't given here. A pair of members is compared in the methods that have both. The methods disagree on it if two put it in opposite orders, each by more than any stated margin, and it's otherwise too close to tell if one is within that margin. Signs are counted likewise. A percentage is null where the mean size is within the margin. Agreement between methods doesn't show that they're right.", "quantities": [{"quantity": "the binding energy against the free atoms or radicals, in eV, with the Fermi level at mid-gap in amorphous In₂O₃", "methods_and_checks": ["Plane-wave PAW DFT, with waves that fade out about a cutoff of 510 eV and end at 561, the one k-point (¼, ¼, ¼) and 0.01 eV of Gaussian smearing. The meta-GGA r²SCAN and the screened hybrid HSE06 each relaxed all the atoms, at a fixed lattice. The learned potential PET-MAD proposed the forms. Each defect is in its lowest held charge, and a group such as OH is whole unless a note says otherwise. A layer's band edges are calculated apart, in the same functional on a k-mesh, and lined up by the potential at its inner atoms. They are the bulk material's, and lack a thin layer's confinement, though a monolayer's are those of the lone sheet. A crystal's have r²SCAN's shift from spin–orbit coupling, which nothing else has, and a glass's lie in the tails of its bands. Against 10 measured activation energies of H₂'s reaction with dangling bonds and of the H's loss, with zero-point terms, HSE06 was 0.35 eV off on average (16% of their size). That missed our marks, but beat predicting no change between like cases. The others' mean misses were: HISS 0.36 eV (17%), r²SCAN 0.39 eV (18%). At the Si and Ge of a channel, its barriers counted from H₂ in the gas were on average 0.33 eV too low (21%), and its energies to free an H atom 0.48 eV too high (18%). Some of the measured barriers count from H₂ dissolved in the oxide, which could move that first error by 0.1 eV (6%) either way. Those are all in Si, SiGe, SiC or SiO₂, and no other material's, passivant's or step's energy was checked. r²SCAN's anharmonic X–H stretches were on average 2.6% from 12 measured ones, some of them on free surfaces. That failed our check, as it did no better between like cases than predicting no change. Against 10 measured levels of dangling bonds at Si and SiC under SiO₂, HSE06 was 0.58 eV off on average (28% of the gap). That failed our check, as it did no better between like cases than predicting no change. On Si its +1/0 levels were on average 0.31 eV too low (28%), and its 0/−1 levels 0.13 eV too high (12%). On SiC those of a C adatom over a second-layer C, which may not be the measured centre, were 2.01 eV too high (62%). Against 46 measured levels of main-group defects in bulk crystals, placed in the middle of such stacks' channels, HSE06 gave a value for 43, and was 0.13 eV off on average (7% of the gap). That missed our marks, but beat predicting no change between like cases. Against 24 measured levels of transition metals placed likewise, HSE06 was 0.18 eV off on average (13% of the gap). That passed our check. Against 9 measured levels in insulators, which are less surely assigned, HSE06 gave a value for 7, and was 0.54 eV off on average (8% of the insulator's calculated gap), mostly too low. That missed our marks, but beat predicting no change between like cases. Against 36 measured valence offsets at insulators, HSE06 was 0.73 eV off on average (36% of their size), mostly too low. That missed our marks, but beat predicting no change between like cases. HSE06's isotropic hyperfine couplings were a median of 22% from 9 measured ones. That missed our marks, but beat predicting no change between like cases."], "members": [{"member": "at a depth of 0.0 Å (O113, which was bonded to three Hf and one In)", "note": "At mid-gap HSE06 has the charge +2 when bare, and +4 with the passivant. In HSE06's charge +5, +4, +3 and +2 the passivated vacancy has moved or spread, by the test that the bare one has. Such a charge's energies and levels include that rearrangement. With the passivant: In HSE06 these atoms have left their sites in the clean stack, by up to 2.6 Å: in charge +5, N251, O55 and O89; in charge +4, O130; in charge +3, N251 and O89; in charge +2, N251 and O225. The energies and levels of such a charge include that rearrangement. With the passivant: In charge +4 and +1 the atoms ended in different forms in HSE06 and r²SCAN, so part of their difference is one of structure. ", "HSE06": 3.65, "HISS": 3.58, "r²SCAN": 2.88}, {"member": "at a depth of 1.0 Å (O68, which was bonded to three Hf and one In)", "note": "At mid-gap HSE06 has the charge +2 when bare, and +5 with the passivant. In HSE06's charge +5 and +4 the passivated vacancy has moved or spread, by the test that the bare one has. Such a charge's energies and levels include that rearrangement. With the passivant: In HSE06 these atoms have left their sites in the clean stack, by up to 2.8 Å: in charge +5 and +4, N251 and O197; in charge +3 and +2, O61 and O202. The energies and levels of such a charge include that rearrangement. With the passivant: In charge +3 and +2 the atoms ended in different forms in HSE06 and r²SCAN, so part of their difference is one of structure. "}, {"member": "at a depth of 2.0 Å (O224, which was bonded to three Hf and one In)", "note": "At mid-gap HSE06 has the charge +2 when bare, and +5 with the passivant. Bare: In HSE06's charge +2 the atoms that have moved or rebonded reach nearly or right across the cell, so that form may need its own periodic images. In HSE06's charge +5 the passivant has left the vacancy's neighbours, and bonds only to O197 and O243. The vacancy has itself moved or spread, so that charge's energies and levels include a rearrangement, which the bare defect's may lack. In HSE06's charge +4 and +3 the passivated vacancy has moved or spread, by the test that the bare one has. Such a charge's energies and levels include that rearrangement. With the passivant: In HSE06 these atoms have left their sites in the clean stack, by up to 3.2 Å: in charge +5, +2 and +1, O197; in charge +4 and +3, N251 and O197. The energies and levels of such a charge include that rearrangement. With the passivant: In charge +2 the atoms ended in different forms in HSE06 and r²SCAN, so part of their difference is one of structure. With the passivant: In HSE06's charge +5, +4, +3 and +2 the stack has rebonded well beyond the defect, and an atom over 5 Å away has moved by over 1 Å. Its energy and levels include that rearrangement. ", "r²SCAN": 3.96}, {"member": "at a depth of 5.4 Å (O219, which was bonded to two Hf)", "note": "At mid-gap HSE06 has the charge +2 when bare, and +5 with the passivant. Bare: In HSE06's charge +2 the atoms that have moved or rebonded reach nearly or right across the cell, so that form may need its own periodic images. Bare: In r²SCAN charge +2 lies 0.83 eV lower, by its relaxation alone, once the defect has moved to a site nearby, which isn't counted here. With the passivant: In HSE06 these atoms have left their sites in the clean stack, by up to 2.1 Å: in charge +5, +4, +3 and +1, O171; in charge +2, O171 and O210. The energies and levels of such a charge include that rearrangement. With the passivant: In charge +5 and +2 the atoms ended in different forms in HSE06 and r²SCAN, so part of their difference is one of structure. With the passivant: In HSE06 the far atoms' potential fits the model of charge +5 and +4 poorly, so its correction is less sure."}]}, {"quantity": "the energy that passivation takes up, in eV, with atoms exchanged with their elements and the Fermi level at mid-gap in amorphous In₂O₃", "methods_and_checks": ["Plane-wave PAW DFT, with waves that fade out about a cutoff of 510 eV and end at 561, the one k-point (¼, ¼, ¼) and 0.01 eV of Gaussian smearing. The meta-GGA r²SCAN and the screened hybrid HSE06 each relaxed all the atoms, at a fixed lattice. The learned potential PET-MAD proposed the forms. Each defect is in its lowest held charge, and a group such as OH is whole unless a note says otherwise. A layer's band edges are calculated apart, in the same functional on a k-mesh, and lined up by the potential at its inner atoms. They are the bulk material's, and lack a thin layer's confinement, though a monolayer's are those of the lone sheet. A crystal's have r²SCAN's shift from spin–orbit coupling, which nothing else has, and a glass's lie in the tails of its bands. Against 10 measured activation energies of H₂'s reaction with dangling bonds and of the H's loss, with zero-point terms, HSE06 was 0.35 eV off on average (16% of their size). That missed our marks, but beat predicting no change between like cases. The others' mean misses were: HISS 0.36 eV (17%), r²SCAN 0.39 eV (18%). At the Si and Ge of a channel, its barriers counted from H₂ in the gas were on average 0.33 eV too low (21%), and its energies to free an H atom 0.48 eV too high (18%). Some of the measured barriers count from H₂ dissolved in the oxide, which could move that first error by 0.1 eV (6%) either way. Those are all in Si, SiGe, SiC or SiO₂, and no other material's, passivant's or step's energy was checked. r²SCAN's anharmonic X–H stretches were on average 2.6% from 12 measured ones, some of them on free surfaces. That failed our check, as it did no better between like cases than predicting no change. Against 10 measured levels of dangling bonds at Si and SiC under SiO₂, HSE06 was 0.58 eV off on average (28% of the gap). That failed our check, as it did no better between like cases than predicting no change. On Si its +1/0 levels were on average 0.31 eV too low (28%), and its 0/−1 levels 0.13 eV too high (12%). On SiC those of a C adatom over a second-layer C, which may not be the measured centre, were 2.01 eV too high (62%). Against 46 measured levels of main-group defects in bulk crystals, placed in the middle of such stacks' channels, HSE06 gave a value for 43, and was 0.13 eV off on average (7% of the gap). That missed our marks, but beat predicting no change between like cases. Against 24 measured levels of transition metals placed likewise, HSE06 was 0.18 eV off on average (13% of the gap). That passed our check. Against 9 measured levels in insulators, which are less surely assigned, HSE06 gave a value for 7, and was 0.54 eV off on average (8% of the insulator's calculated gap), mostly too low. That missed our marks, but beat predicting no change between like cases. Against 36 measured valence offsets at insulators, HSE06 was 0.73 eV off on average (36% of their size), mostly too low. That missed our marks, but beat predicting no change between like cases. HSE06's isotropic hyperfine couplings were a median of 22% from 9 measured ones. That missed our marks, but beat predicting no change between like cases."], "members": [{"member": "at a depth of 0.0 Å (O113, which was bonded to three Hf and one In)", "note": "At mid-gap HSE06 has the charge +2 when bare, and +4 with the passivant. In HSE06's charge +5, +4, +3 and +2 the passivated vacancy has moved or spread, by the test that the bare one has. Such a charge's energies and levels include that rearrangement. With the passivant: In HSE06 these atoms have left their sites in the clean stack, by up to 2.6 Å: in charge +5, N251, O55 and O89; in charge +4, O130; in charge +3, N251 and O89; in charge +2, N251 and O225. The energies and levels of such a charge include that rearrangement. With the passivant: In charge +4 and +1 the atoms ended in different forms in HSE06 and r²SCAN, so part of their difference is one of structure. ", "HISS": 1.11, "r²SCAN": 1.91}, {"member": "at a depth of 1.0 Å (O68, which was bonded to three Hf and one In)", "note": "At mid-gap HSE06 has the charge +2 when bare, and +5 with the passivant. In HSE06's charge +5 and +4 the passivated vacancy has moved or spread, by the test that the bare one has. Such a charge's energies and levels include that rearrangement. With the passivant: In HSE06 these atoms have left their sites in the clean stack, by up to 2.8 Å: in charge +5 and +4, N251 and O197; in charge +3 and +2, O61 and O202. The energies and levels of such a charge include that rearrangement. With the passivant: In charge +3 and +2 the atoms ended in different forms in HSE06 and r²SCAN, so part of their difference is one of structure. "}, {"member": "at a depth of 2.0 Å (O224, which was bonded to three Hf and one In)", "note": "At mid-gap HSE06 has the charge +2 when bare, and +5 with the passivant. Bare: In HSE06's charge +2 the atoms that have moved or rebonded reach nearly or right across the cell, so that form may need its own periodic images. In HSE06's charge +5 the passivant has left the vacancy's neighbours, and bonds only to O197 and O243. The vacancy has itself moved or spread, so that charge's energies and levels include a rearrangement, which the bare defect's may lack. In HSE06's charge +4 and +3 the passivated vacancy has moved or spread, by the test that the bare one has. Such a charge's energies and levels include that rearrangement. With the passivant: In HSE06 these atoms have left their sites in the clean stack, by up to 3.2 Å: in charge +5, +2 and +1, O197; in charge +4 and +3, N251 and O197. The energies and levels of such a charge include that rearrangement. With the passivant: In charge +2 the atoms ended in different forms in HSE06 and r²SCAN, so part of their difference is one of structure. With the passivant: In HSE06's charge +5, +4, +3 and +2 the stack has rebonded well beyond the defect, and an atom over 5 Å away has moved by over 1 Å. Its energy and levels include that rearrangement. ", "HSE06": 0.03, "HISS": 0.01}, {"member": "at a depth of 5.4 Å (O219, which was bonded to two Hf)", "note": "At mid-gap HSE06 has the charge +2 when bare, and +5 with the passivant. Bare: In HSE06's charge +2 the atoms that have moved or rebonded reach nearly or right across the cell, so that form may need its own periodic images. Bare: In r²SCAN charge +2 lies 0.83 eV lower, by its relaxation alone, once the defect has moved to a site nearby, which isn't counted here. With the passivant: In HSE06 these atoms have left their sites in the clean stack, by up to 2.1 Å: in charge +5, +4, +3 and +1, O171; in charge +2, O171 and O210. The energies and levels of such a charge include that rearrangement. With the passivant: In charge +5 and +2 the atoms ended in different forms in HSE06 and r²SCAN, so part of their difference is one of structure. With the passivant: In HSE06 the far atoms' potential fits the model of charge +5 and +4 poorly, so its correction is less sure."}]}, {"quantity": "the level +5/+4 with the passivant, in eV over the valence edge of amorphous In₂O₃", "methods_and_checks": ["Plane-wave PAW DFT, with waves that fade out about a cutoff of 510 eV and end at 561, the one k-point (¼, ¼, ¼) and 0.01 eV of Gaussian smearing. The meta-GGA r²SCAN and the screened hybrid HSE06 each relaxed all the atoms, at a fixed lattice. The learned potential PET-MAD proposed the forms. Each defect is in its lowest held charge, and a group such as OH is whole unless a note says otherwise. A layer's band edges are calculated apart, in the same functional on a k-mesh, and lined up by the potential at its inner atoms. They are the bulk material's, and lack a thin layer's confinement, though a monolayer's are those of the lone sheet. A crystal's have r²SCAN's shift from spin–orbit coupling, which nothing else has, and a glass's lie in the tails of its bands. Against 10 measured activation energies of H₂'s reaction with dangling bonds and of the H's loss, with zero-point terms, HSE06 was 0.35 eV off on average (16% of their size). That missed our marks, but beat predicting no change between like cases. The others' mean misses were: HISS 0.36 eV (17%), r²SCAN 0.39 eV (18%). At the Si and Ge of a channel, its barriers counted from H₂ in the gas were on average 0.33 eV too low (21%), and its energies to free an H atom 0.48 eV too high (18%). Some of the measured barriers count from H₂ dissolved in the oxide, which could move that first error by 0.1 eV (6%) either way. Those are all in Si, SiGe, SiC or SiO₂, and no other material's, passivant's or step's energy was checked. r²SCAN's anharmonic X–H stretches were on average 2.6% from 12 measured ones, some of them on free surfaces. That failed our check, as it did no better between like cases than predicting no change. Against 10 measured levels of dangling bonds at Si and SiC under SiO₂, HSE06 was 0.58 eV off on average (28% of the gap). That failed our check, as it did no better between like cases than predicting no change. On Si its +1/0 levels were on average 0.31 eV too low (28%), and its 0/−1 levels 0.13 eV too high (12%). On SiC those of a C adatom over a second-layer C, which may not be the measured centre, were 2.01 eV too high (62%). Against 46 measured levels of main-group defects in bulk crystals, placed in the middle of such stacks' channels, HSE06 gave a value for 43, and was 0.13 eV off on average (7% of the gap). That missed our marks, but beat predicting no change between like cases. Against 24 measured levels of transition metals placed likewise, HSE06 was 0.18 eV off on average (13% of the gap). That passed our check. Against 9 measured levels in insulators, which are less surely assigned, HSE06 gave a value for 7, and was 0.54 eV off on average (8% of the insulator's calculated gap), mostly too low. That missed our marks, but beat predicting no change between like cases. Against 36 measured valence offsets at insulators, HSE06 was 0.73 eV off on average (36% of their size), mostly too low. That missed our marks, but beat predicting no change between like cases. HSE06's isotropic hyperfine couplings were a median of 22% from 9 measured ones. That missed our marks, but beat predicting no change between like cases."], "members": [{"member": "at a depth of 0.0 Å (O113, which was bonded to three Hf and one In)", "note": "In HSE06's charge +5, +4, +3 and +2 the passivated vacancy has moved or spread, by the test that the bare one has. Such a charge's energies and levels include that rearrangement. With the passivant: In HSE06 these atoms have left their sites in the clean stack, by up to 2.6 Å: in charge +5, N251, O55 and O89; in charge +4, O130; in charge +3, N251 and O89; in charge +2, N251 and O225. The energies and levels of such a charge include that rearrangement. With the passivant: In charge +4 and +1 the atoms ended in different forms in HSE06 and r²SCAN, so part of their difference is one of structure. ", "r²SCAN": 0.07}, {"member": "at a depth of 1.0 Å (O68, which was bonded to three Hf and one In)", "note": "In HSE06's charge +5 and +4 the passivated vacancy has moved or spread, by the test that the bare one has. Such a charge's energies and levels include that rearrangement. With the passivant: In HSE06 these atoms have left their sites in the clean stack, by up to 2.8 Å: in charge +5 and +4, N251 and O197; in charge +3 and +2, O61 and O202. The energies and levels of such a charge include that rearrangement. With the passivant: In charge +3 and +2 the atoms ended in different forms in HSE06 and r²SCAN, so part of their difference is one of structure. "}, {"member": "at a depth of 2.0 Å (O224, which was bonded to three Hf and one In)", "note": "In HSE06's charge +5 the passivant has left the vacancy's neighbours, and bonds only to O197 and O243. The vacancy has itself moved or spread, so that charge's energies and levels include a rearrangement, which the bare defect's may lack. In HSE06's charge +4 and +3 the passivated vacancy has moved or spread, by the test that the bare one has. Such a charge's energies and levels include that rearrangement. With the passivant: In HSE06 these atoms have left their sites in the clean stack, by up to 3.2 Å: in charge +5, +2 and +1, O197; in charge +4 and +3, N251 and O197. The energies and levels of such a charge include that rearrangement. With the passivant: In charge +2 the atoms ended in different forms in HSE06 and r²SCAN, so part of their difference is one of structure. With the passivant: In HSE06's charge +5, +4, +3 and +2 the stack has rebonded well beyond the defect, and an atom over 5 Å away has moved by over 1 Å. Its energy and levels include that rearrangement. "}, {"member": "at a depth of 5.4 Å (O219, which was bonded to two Hf)", "note": "Bare: In r²SCAN charge +2 lies 0.83 eV lower, by its relaxation alone, once the defect has moved to a site nearby, which isn't counted here. With the passivant: In HSE06 these atoms have left their sites in the clean stack, by up to 2.1 Å: in charge +5, +4, +3 and +1, O171; in charge +2, O171 and O210. The energies and levels of such a charge include that rearrangement. With the passivant: In charge +5 and +2 the atoms ended in different forms in HSE06 and r²SCAN, so part of their difference is one of structure. With the passivant: In HSE06 the far atoms' potential fits the model of charge +5 and +4 poorly, so its correction is less sure.", "HSE06": 1.44, "HISS": 1.78, "TASK": 0.97}]}, {"quantity": "the level +4/+3 with the passivant, in eV over the valence edge of amorphous In₂O₃", "methods_and_checks": ["Plane-wave PAW DFT, with waves that fade out about a cutoff of 510 eV and end at 561, the one k-point (¼, ¼, ¼) and 0.01 eV of Gaussian smearing. The meta-GGA r²SCAN and the screened hybrid HSE06 each relaxed all the atoms, at a fixed lattice. The learned potential PET-MAD proposed the forms. Each defect is in its lowest held charge, and a group such as OH is whole unless a note says otherwise. A layer's band edges are calculated apart, in the same functional on a k-mesh, and lined up by the potential at its inner atoms. They are the bulk material's, and lack a thin layer's confinement, though a monolayer's are those of the lone sheet. A crystal's have r²SCAN's shift from spin–orbit coupling, which nothing else has, and a glass's lie in the tails of its bands. Against 10 measured activation energies of H₂'s reaction with dangling bonds and of the H's loss, with zero-point terms, HSE06 was 0.35 eV off on average (16% of their size). That missed our marks, but beat predicting no change between like cases. The others' mean misses were: HISS 0.36 eV (17%), r²SCAN 0.39 eV (18%). At the Si and Ge of a channel, its barriers counted from H₂ in the gas were on average 0.33 eV too low (21%), and its energies to free an H atom 0.48 eV too high (18%). Some of the measured barriers count from H₂ dissolved in the oxide, which could move that first error by 0.1 eV (6%) either way. Those are all in Si, SiGe, SiC or SiO₂, and no other material's, passivant's or step's energy was checked. r²SCAN's anharmonic X–H stretches were on average 2.6% from 12 measured ones, some of them on free surfaces. That failed our check, as it did no better between like cases than predicting no change. Against 10 measured levels of dangling bonds at Si and SiC under SiO₂, HSE06 was 0.58 eV off on average (28% of the gap). That failed our check, as it did no better between like cases than predicting no change. On Si its +1/0 levels were on average 0.31 eV too low (28%), and its 0/−1 levels 0.13 eV too high (12%). On SiC those of a C adatom over a second-layer C, which may not be the measured centre, were 2.01 eV too high (62%). Against 46 measured levels of main-group defects in bulk crystals, placed in the middle of such stacks' channels, HSE06 gave a value for 43, and was 0.13 eV off on average (7% of the gap). That missed our marks, but beat predicting no change between like cases. Against 24 measured levels of transition metals placed likewise, HSE06 was 0.18 eV off on average (13% of the gap). That passed our check. Against 9 measured levels in insulators, which are less surely assigned, HSE06 gave a value for 7, and was 0.54 eV off on average (8% of the insulator's calculated gap), mostly too low. That missed our marks, but beat predicting no change between like cases. Against 36 measured valence offsets at insulators, HSE06 was 0.73 eV off on average (36% of their size), mostly too low. That missed our marks, but beat predicting no change between like cases. HSE06's isotropic hyperfine couplings were a median of 22% from 9 measured ones. That missed our marks, but beat predicting no change between like cases."], "members": [{"member": "at a depth of 0.0 Å (O113, which was bonded to three Hf and one In)", "note": "In HSE06's charge +5, +4, +3 and +2 the passivated vacancy has moved or spread, by the test that the bare one has. Such a charge's energies and levels include that rearrangement. With the passivant: In HSE06 these atoms have left their sites in the clean stack, by up to 2.6 Å: in charge +5, N251, O55 and O89; in charge +4, O130; in charge +3, N251 and O89; in charge +2, N251 and O225. The energies and levels of such a charge include that rearrangement. With the passivant: In charge +4 and +1 the atoms ended in different forms in HSE06 and r²SCAN, so part of their difference is one of structure. ", "HSE06": 1.46, "HISS": 2.01, "TASK": 0.71, "r²SCAN": 0.65}, {"member": "at a depth of 1.0 Å (O68, which was bonded to three Hf and one In)", "note": "In HSE06 these two charges are never the lowest together. In HSE06's charge +5 and +4 the passivated vacancy has moved or spread, by the test that the bare one has. Such a charge's energies and levels include that rearrangement. With the passivant: In HSE06 these atoms have left their sites in the clean stack, by up to 2.8 Å: in charge +5 and +4, N251 and O197; in charge +3 and +2, O61 and O202. The energies and levels of such a charge include that rearrangement. With the passivant: In charge +3 and +2 the atoms ended in different forms in HSE06 and r²SCAN, so part of their difference is one of structure. ", "HSE06": 2.06, "HISS": 2.17, "TASK": 1.65, "r²SCAN": 1.26}, {"member": "at a depth of 2.0 Å (O224, which was bonded to three Hf and one In)", "note": "In HSE06 these two charges are never the lowest together. In HSE06's charge +5 the passivant has left the vacancy's neighbours, and bonds only to O197 and O243. The vacancy has itself moved or spread, so that charge's energies and levels include a rearrangement, which the bare defect's may lack. In HSE06's charge +4 and +3 the passivated vacancy has moved or spread, by the test that the bare one has. Such a charge's energies and levels include that rearrangement. With the passivant: In HSE06 these atoms have left their sites in the clean stack, by up to 3.2 Å: in charge +5, +2 and +1, O197; in charge +4 and +3, N251 and O197. The energies and levels of such a charge include that rearrangement. With the passivant: In charge +2 the atoms ended in different forms in HSE06 and r²SCAN, so part of their difference is one of structure. With the passivant: In HSE06's charge +5, +4, +3 and +2 the stack has rebonded well beyond the defect, and an atom over 5 Å away has moved by over 1 Å. Its energy and levels include that rearrangement. ", "HSE06": 2.28, "HISS": 2.82, "TASK": 1.56, "r²SCAN": 1.41}, {"member": "at a depth of 5.4 Å (O219, which was bonded to two Hf)", "note": "In HSE06 these two charges are never the lowest together. Bare: In r²SCAN charge +2 lies 0.83 eV lower, by its relaxation alone, once the defect has moved to a site nearby, which isn't counted here. With the passivant: In HSE06 these atoms have left their sites in the clean stack, by up to 2.1 Å: in charge +5, +4, +3 and +1, O171; in charge +2, O171 and O210. The energies and levels of such a charge include that rearrangement. With the passivant: In charge +5 and +2 the atoms ended in different forms in HSE06 and r²SCAN, so part of their difference is one of structure. With the passivant: In HSE06 the far atoms' potential fits the model of charge +5 and +4 poorly, so its correction is less sure.", "HISS": 2.27, "TASK": 0.24, "r²SCAN": 0.64}]}, {"quantity": "the level +3/+2 with the passivant, in eV over the valence edge of amorphous In₂O₃", "methods_and_checks": ["Plane-wave PAW DFT, with waves that fade out about a cutoff of 510 eV and end at 561, the one k-point (¼, ¼, ¼) and 0.01 eV of Gaussian smearing. The meta-GGA r²SCAN and the screened hybrid HSE06 each relaxed all the atoms, at a fixed lattice. The learned potential PET-MAD proposed the forms. Each defect is in its lowest held charge, and a group such as OH is whole unless a note says otherwise. A layer's band edges are calculated apart, in the same functional on a k-mesh, and lined up by the potential at its inner atoms. They are the bulk material's, and lack a thin layer's confinement, though a monolayer's are those of the lone sheet. A crystal's have r²SCAN's shift from spin–orbit coupling, which nothing else has, and a glass's lie in the tails of its bands. Against 10 measured activation energies of H₂'s reaction with dangling bonds and of the H's loss, with zero-point terms, HSE06 was 0.35 eV off on average (16% of their size). That missed our marks, but beat predicting no change between like cases. The others' mean misses were: HISS 0.36 eV (17%), r²SCAN 0.39 eV (18%). At the Si and Ge of a channel, its barriers counted from H₂ in the gas were on average 0.33 eV too low (21%), and its energies to free an H atom 0.48 eV too high (18%). Some of the measured barriers count from H₂ dissolved in the oxide, which could move that first error by 0.1 eV (6%) either way. Those are all in Si, SiGe, SiC or SiO₂, and no other material's, passivant's or step's energy was checked. r²SCAN's anharmonic X–H stretches were on average 2.6% from 12 measured ones, some of them on free surfaces. That failed our check, as it did no better between like cases than predicting no change. Against 10 measured levels of dangling bonds at Si and SiC under SiO₂, HSE06 was 0.58 eV off on average (28% of the gap). That failed our check, as it did no better between like cases than predicting no change. On Si its +1/0 levels were on average 0.31 eV too low (28%), and its 0/−1 levels 0.13 eV too high (12%). On SiC those of a C adatom over a second-layer C, which may not be the measured centre, were 2.01 eV too high (62%). Against 46 measured levels of main-group defects in bulk crystals, placed in the middle of such stacks' channels, HSE06 gave a value for 43, and was 0.13 eV off on average (7% of the gap). That missed our marks, but beat predicting no change between like cases. Against 24 measured levels of transition metals placed likewise, HSE06 was 0.18 eV off on average (13% of the gap). That passed our check. Against 9 measured levels in insulators, which are less surely assigned, HSE06 gave a value for 7, and was 0.54 eV off on average (8% of the insulator's calculated gap), mostly too low. That missed our marks, but beat predicting no change between like cases. Against 36 measured valence offsets at insulators, HSE06 was 0.73 eV off on average (36% of their size), mostly too low. That missed our marks, but beat predicting no change between like cases. HSE06's isotropic hyperfine couplings were a median of 22% from 9 measured ones. That missed our marks, but beat predicting no change between like cases."], "members": [{"member": "at a depth of 0.0 Å (O113, which was bonded to three Hf and one In)", "note": "In HSE06 these two charges are never the lowest together. In HSE06's charge +5, +4, +3 and +2 the passivated vacancy has moved or spread, by the test that the bare one has. Such a charge's energies and levels include that rearrangement. With the passivant: In HSE06 these atoms have left their sites in the clean stack, by up to 2.6 Å: in charge +5, N251, O55 and O89; in charge +4, O130; in charge +3, N251 and O89; in charge +2, N251 and O225. The energies and levels of such a charge include that rearrangement. With the passivant: In charge +4 and +1 the atoms ended in different forms in HSE06 and r²SCAN, so part of their difference is one of structure. ", "HSE06": 1.96, "HISS": 2.33, "TASK": 1.26, "r²SCAN": 1.15}, {"member": "at a depth of 1.0 Å (O68, which was bonded to three Hf and one In)", "note": "In HSE06 these two charges are never the lowest together. In HSE06's charge +5 and +4 the passivated vacancy has moved or spread, by the test that the bare one has. Such a charge's energies and levels include that rearrangement. With the passivant: In HSE06 these atoms have left their sites in the clean stack, by up to 2.8 Å: in charge +5 and +4, N251 and O197; in charge +3 and +2, O61 and O202. The energies and levels of such a charge include that rearrangement. With the passivant: In charge +3 and +2 the atoms ended in different forms in HSE06 and r²SCAN, so part of their difference is one of structure. ", "HSE06": 1.49, "HISS": 1.93}, {"member": "at a depth of 2.0 Å (O224, which was bonded to three Hf and one In)", "note": "In HSE06 these two charges are never the lowest together. In HSE06's charge +5 the passivant has left the vacancy's neighbours, and bonds only to O197 and O243. The vacancy has itself moved or spread, so that charge's energies and levels include a rearrangement, which the bare defect's may lack. In HSE06's charge +4 and +3 the passivated vacancy has moved or spread, by the test that the bare one has. Such a charge's energies and levels include that rearrangement. With the passivant: In HSE06 these atoms have left their sites in the clean stack, by up to 3.2 Å: in charge +5, +2 and +1, O197; in charge +4 and +3, N251 and O197. The energies and levels of such a charge include that rearrangement. With the passivant: In charge +2 the atoms ended in different forms in HSE06 and r²SCAN, so part of their difference is one of structure. With the passivant: In HSE06's charge +5, +4, +3 and +2 the stack has rebonded well beyond the defect, and an atom over 5 Å away has moved by over 1 Å. Its energy and levels include that rearrangement. ", "HSE06": 1.75, "HISS": 2.15, "TASK": 1.04, "r²SCAN": 0.85}, {"member": "at a depth of 5.4 Å (O219, which was bonded to two Hf)", "note": "In HSE06 these two charges are never the lowest together. Bare: In r²SCAN charge +2 lies 0.83 eV lower, by its relaxation alone, once the defect has moved to a site nearby, which isn't counted here. With the passivant: In HSE06 these atoms have left their sites in the clean stack, by up to 2.1 Å: in charge +5, +4, +3 and +1, O171; in charge +2, O171 and O210. The energies and levels of such a charge include that rearrangement. With the passivant: In charge +5 and +2 the atoms ended in different forms in HSE06 and r²SCAN, so part of their difference is one of structure. With the passivant: In HSE06 the far atoms' potential fits the model of charge +5 and +4 poorly, so its correction is less sure.", "HSE06": 1.51, "HISS": 1.96, "TASK": 1.22, "r²SCAN": 0.79}]}, {"quantity": "the level +2/+1 with the passivant, in eV over the valence edge of amorphous In₂O₃", "methods_and_checks": ["Plane-wave PAW DFT, with waves that fade out about a cutoff of 510 eV and end at 561, the one k-point (¼, ¼, ¼) and 0.01 eV of Gaussian smearing. The meta-GGA r²SCAN and the screened hybrid HSE06 each relaxed all the atoms, at a fixed lattice. The learned potential PET-MAD proposed the forms. Each defect is in its lowest held charge, and a group such as OH is whole unless a note says otherwise. A layer's band edges are calculated apart, in the same functional on a k-mesh, and lined up by the potential at its inner atoms. They are the bulk material's, and lack a thin layer's confinement, though a monolayer's are those of the lone sheet. A crystal's have r²SCAN's shift from spin–orbit coupling, which nothing else has, and a glass's lie in the tails of its bands. Against 10 measured activation energies of H₂'s reaction with dangling bonds and of the H's loss, with zero-point terms, HSE06 was 0.35 eV off on average (16% of their size). That missed our marks, but beat predicting no change between like cases. The others' mean misses were: HISS 0.36 eV (17%), r²SCAN 0.39 eV (18%). At the Si and Ge of a channel, its barriers counted from H₂ in the gas were on average 0.33 eV too low (21%), and its energies to free an H atom 0.48 eV too high (18%). Some of the measured barriers count from H₂ dissolved in the oxide, which could move that first error by 0.1 eV (6%) either way. Those are all in Si, SiGe, SiC or SiO₂, and no other material's, passivant's or step's energy was checked. r²SCAN's anharmonic X–H stretches were on average 2.6% from 12 measured ones, some of them on free surfaces. That failed our check, as it did no better between like cases than predicting no change. Against 10 measured levels of dangling bonds at Si and SiC under SiO₂, HSE06 was 0.58 eV off on average (28% of the gap). That failed our check, as it did no better between like cases than predicting no change. On Si its +1/0 levels were on average 0.31 eV too low (28%), and its 0/−1 levels 0.13 eV too high (12%). On SiC those of a C adatom over a second-layer C, which may not be the measured centre, were 2.01 eV too high (62%). Against 46 measured levels of main-group defects in bulk crystals, placed in the middle of such stacks' channels, HSE06 gave a value for 43, and was 0.13 eV off on average (7% of the gap). That missed our marks, but beat predicting no change between like cases. Against 24 measured levels of transition metals placed likewise, HSE06 was 0.18 eV off on average (13% of the gap). That passed our check. Against 9 measured levels in insulators, which are less surely assigned, HSE06 gave a value for 7, and was 0.54 eV off on average (8% of the insulator's calculated gap), mostly too low. That missed our marks, but beat predicting no change between like cases. Against 36 measured valence offsets at insulators, HSE06 was 0.73 eV off on average (36% of their size), mostly too low. That missed our marks, but beat predicting no change between like cases. HSE06's isotropic hyperfine couplings were a median of 22% from 9 measured ones. That missed our marks, but beat predicting no change between like cases."], "members": [{"member": "at a depth of 0.0 Å (O113, which was bonded to three Hf and one In)", "note": "In HSE06 these two charges are never the lowest together. In HSE06's charge +5, +4, +3 and +2 the passivated vacancy has moved or spread, by the test that the bare one has. Such a charge's energies and levels include that rearrangement. With the passivant: In HSE06 these atoms have left their sites in the clean stack, by up to 2.6 Å: in charge +5, N251, O55 and O89; in charge +4, O130; in charge +3, N251 and O89; in charge +2, N251 and O225. The energies and levels of such a charge include that rearrangement. With the passivant: In charge +4 and +1 the atoms ended in different forms in HSE06 and r²SCAN, so part of their difference is one of structure. ", "HSE06": 1.73, "HISS": 2.26, "TASK": 1.0, "r²SCAN": 0.95}, {"member": "at a depth of 1.0 Å (O68, which was bonded to three Hf and one In)", "note": "In HSE06 these two charges are never the lowest together. In HSE06's charge +5 and +4 the passivated vacancy has moved or spread, by the test that the bare one has. Such a charge's energies and levels include that rearrangement. With the passivant: In HSE06 these atoms have left their sites in the clean stack, by up to 2.8 Å: in charge +5 and +4, N251 and O197; in charge +3 and +2, O61 and O202. The energies and levels of such a charge include that rearrangement. With the passivant: In charge +3 and +2 the atoms ended in different forms in HSE06 and r²SCAN, so part of their difference is one of structure. ", "HSE06": 2.24, "HISS": 3.11, "TASK": 0.65, "r²SCAN": 1.15}, {"member": "at a depth of 2.0 Å (O224, which was bonded to three Hf and one In)", "note": "In HSE06 these two charges are never the lowest together. In HSE06's charge +5 the passivant has left the vacancy's neighbours, and bonds only to O197 and O243. The vacancy has itself moved or spread, so that charge's energies and levels include a rearrangement, which the bare defect's may lack. In HSE06's charge +4 and +3 the passivated vacancy has moved or spread, by the test that the bare one has. Such a charge's energies and levels include that rearrangement. With the passivant: In HSE06 these atoms have left their sites in the clean stack, by up to 3.2 Å: in charge +5, +2 and +1, O197; in charge +4 and +3, N251 and O197. The energies and levels of such a charge include that rearrangement. With the passivant: In charge +2 the atoms ended in different forms in HSE06 and r²SCAN, so part of their difference is one of structure. With the passivant: In HSE06's charge +5, +4, +3 and +2 the stack has rebonded well beyond the defect, and an atom over 5 Å away has moved by over 1 Å. Its energy and levels include that rearrangement. ", "HSE06": 2.0, "r²SCAN": 1.26}, {"member": "at a depth of 5.4 Å (O219, which was bonded to two Hf)", "note": "In HSE06 these two charges are never the lowest together. Bare: In r²SCAN charge +2 lies 0.83 eV lower, by its relaxation alone, once the defect has moved to a site nearby, which isn't counted here. With the passivant: In HSE06 these atoms have left their sites in the clean stack, by up to 2.1 Å: in charge +5, +4, +3 and +1, O171; in charge +2, O171 and O210. The energies and levels of such a charge include that rearrangement. With the passivant: In charge +5 and +2 the atoms ended in different forms in HSE06 and r²SCAN, so part of their difference is one of structure. With the passivant: In HSE06 the far atoms' potential fits the model of charge +5 and +4 poorly, so its correction is less sure.", "HSE06": 1.49, "HISS": 2.07, "r²SCAN": 0.67}]}, {"quantity": "the level +1/0 with the passivant, in eV over the valence edge of amorphous In₂O₃", "methods_and_checks": ["Plane-wave PAW DFT, with waves that fade out about a cutoff of 510 eV and end at 561, the one k-point (¼, ¼, ¼) and 0.01 eV of Gaussian smearing. The meta-GGA r²SCAN and the screened hybrid HSE06 each relaxed all the atoms, at a fixed lattice. The learned potential PET-MAD proposed the forms. Each defect is in its lowest held charge, and a group such as OH is whole unless a note says otherwise. A layer's band edges are calculated apart, in the same functional on a k-mesh, and lined up by the potential at its inner atoms. They are the bulk material's, and lack a thin layer's confinement, though a monolayer's are those of the lone sheet. A crystal's have r²SCAN's shift from spin–orbit coupling, which nothing else has, and a glass's lie in the tails of its bands. Against 10 measured activation energies of H₂'s reaction with dangling bonds and of the H's loss, with zero-point terms, HSE06 was 0.35 eV off on average (16% of their size). That missed our marks, but beat predicting no change between like cases. The others' mean misses were: HISS 0.36 eV (17%), r²SCAN 0.39 eV (18%). At the Si and Ge of a channel, its barriers counted from H₂ in the gas were on average 0.33 eV too low (21%), and its energies to free an H atom 0.48 eV too high (18%). Some of the measured barriers count from H₂ dissolved in the oxide, which could move that first error by 0.1 eV (6%) either way. Those are all in Si, SiGe, SiC or SiO₂, and no other material's, passivant's or step's energy was checked. r²SCAN's anharmonic X–H stretches were on average 2.6% from 12 measured ones, some of them on free surfaces. That failed our check, as it did no better between like cases than predicting no change. Against 10 measured levels of dangling bonds at Si and SiC under SiO₂, HSE06 was 0.58 eV off on average (28% of the gap). That failed our check, as it did no better between like cases than predicting no change. On Si its +1/0 levels were on average 0.31 eV too low (28%), and its 0/−1 levels 0.13 eV too high (12%). On SiC those of a C adatom over a second-layer C, which may not be the measured centre, were 2.01 eV too high (62%). Against 46 measured levels of main-group defects in bulk crystals, placed in the middle of such stacks' channels, HSE06 gave a value for 43, and was 0.13 eV off on average (7% of the gap). That missed our marks, but beat predicting no change between like cases. Against 24 measured levels of transition metals placed likewise, HSE06 was 0.18 eV off on average (13% of the gap). That passed our check. Against 9 measured levels in insulators, which are less surely assigned, HSE06 gave a value for 7, and was 0.54 eV off on average (8% of the insulator's calculated gap), mostly too low. That missed our marks, but beat predicting no change between like cases. Against 36 measured valence offsets at insulators, HSE06 was 0.73 eV off on average (36% of their size), mostly too low. That missed our marks, but beat predicting no change between like cases. HSE06's isotropic hyperfine couplings were a median of 22% from 9 measured ones. That missed our marks, but beat predicting no change between like cases."], "members": [{"member": "at a depth of 0.0 Å (O113, which was bonded to three Hf and one In)", "note": "In HSE06 these two charges are never the lowest together. In HSE06's charge +5, +4, +3 and +2 the passivated vacancy has moved or spread, by the test that the bare one has. Such a charge's energies and levels include that rearrangement. With the passivant: In HSE06 these atoms have left their sites in the clean stack, by up to 2.6 Å: in charge +5, N251, O55 and O89; in charge +4, O130; in charge +3, N251 and O89; in charge +2, N251 and O225. The energies and levels of such a charge include that rearrangement. With the passivant: In charge +4 and +1 the atoms ended in different forms in HSE06 and r²SCAN, so part of their difference is one of structure. ", "HSE06": 1.99, "HISS": 2.53, "TASK": 0.65, "r²SCAN": 0.93}, {"member": "at a depth of 1.0 Å (O68, which was bonded to three Hf and one In)", "note": "In HSE06 these two charges are never the lowest together. In HSE06's charge +5 and +4 the passivated vacancy has moved or spread, by the test that the bare one has. Such a charge's energies and levels include that rearrangement. With the passivant: In HSE06 these atoms have left their sites in the clean stack, by up to 2.8 Å: in charge +5 and +4, N251 and O197; in charge +3 and +2, O61 and O202. The energies and levels of such a charge include that rearrangement. With the passivant: In charge +3 and +2 the atoms ended in different forms in HSE06 and r²SCAN, so part of their difference is one of structure. ", "HSE06": 1.68, "HISS": 2.03, "TASK": 1.0, "r²SCAN": 0.8}, {"member": "at a depth of 2.0 Å (O224, which was bonded to three Hf and one In)", "note": "In HSE06 these two charges are never the lowest together. In HSE06's charge +5 the passivant has left the vacancy's neighbours, and bonds only to O197 and O243. The vacancy has itself moved or spread, so that charge's energies and levels include a rearrangement, which the bare defect's may lack. In HSE06's charge +4 and +3 the passivated vacancy has moved or spread, by the test that the bare one has. Such a charge's energies and levels include that rearrangement. With the passivant: In HSE06 these atoms have left their sites in the clean stack, by up to 3.2 Å: in charge +5, +2 and +1, O197; in charge +4 and +3, N251 and O197. The energies and levels of such a charge include that rearrangement. With the passivant: In charge +2 the atoms ended in different forms in HSE06 and r²SCAN, so part of their difference is one of structure. With the passivant: In HSE06's charge +5, +4, +3 and +2 the stack has rebonded well beyond the defect, and an atom over 5 Å away has moved by over 1 Å. Its energy and levels include that rearrangement. ", "HSE06": 2.81, "HISS": 3.17, "TASK": 1.95, "r²SCAN": 1.89}, {"member": "at a depth of 5.4 Å (O219, which was bonded to two Hf)", "note": "In HSE06 these two charges are never the lowest together. Bare: In r²SCAN charge +2 lies 0.83 eV lower, by its relaxation alone, once the defect has moved to a site nearby, which isn't counted here. With the passivant: In HSE06 these atoms have left their sites in the clean stack, by up to 2.1 Å: in charge +5, +4, +3 and +1, O171; in charge +2, O171 and O210. The energies and levels of such a charge include that rearrangement. With the passivant: In charge +5 and +2 the atoms ended in different forms in HSE06 and r²SCAN, so part of their difference is one of structure. With the passivant: In HSE06 the far atoms' potential fits the model of charge +5 and +4 poorly, so its correction is less sure.", "HSE06": 2.51, "HISS": 2.96, "r²SCAN": 1.52}]}, {"quantity": "the level 0/−1 with the passivant, in eV over the valence edge of amorphous In₂O₃", "methods_and_checks": ["Plane-wave PAW DFT, with waves that fade out about a cutoff of 510 eV and end at 561, the one k-point (¼, ¼, ¼) and 0.01 eV of Gaussian smearing. The meta-GGA r²SCAN and the screened hybrid HSE06 each relaxed all the atoms, at a fixed lattice. The learned potential PET-MAD proposed the forms. Each defect is in its lowest held charge, and a group such as OH is whole unless a note says otherwise. A layer's band edges are calculated apart, in the same functional on a k-mesh, and lined up by the potential at its inner atoms. They are the bulk material's, and lack a thin layer's confinement, though a monolayer's are those of the lone sheet. A crystal's have r²SCAN's shift from spin–orbit coupling, which nothing else has, and a glass's lie in the tails of its bands. Against 10 measured activation energies of H₂'s reaction with dangling bonds and of the H's loss, with zero-point terms, HSE06 was 0.35 eV off on average (16% of their size). That missed our marks, but beat predicting no change between like cases. The others' mean misses were: HISS 0.36 eV (17%), r²SCAN 0.39 eV (18%). At the Si and Ge of a channel, its barriers counted from H₂ in the gas were on average 0.33 eV too low (21%), and its energies to free an H atom 0.48 eV too high (18%). Some of the measured barriers count from H₂ dissolved in the oxide, which could move that first error by 0.1 eV (6%) either way. Those are all in Si, SiGe, SiC or SiO₂, and no other material's, passivant's or step's energy was checked. r²SCAN's anharmonic X–H stretches were on average 2.6% from 12 measured ones, some of them on free surfaces. That failed our check, as it did no better between like cases than predicting no change. Against 10 measured levels of dangling bonds at Si and SiC under SiO₂, HSE06 was 0.58 eV off on average (28% of the gap). That failed our check, as it did no better between like cases than predicting no change. On Si its +1/0 levels were on average 0.31 eV too low (28%), and its 0/−1 levels 0.13 eV too high (12%). On SiC those of a C adatom over a second-layer C, which may not be the measured centre, were 2.01 eV too high (62%). Against 46 measured levels of main-group defects in bulk crystals, placed in the middle of such stacks' channels, HSE06 gave a value for 43, and was 0.13 eV off on average (7% of the gap). That missed our marks, but beat predicting no change between like cases. Against 24 measured levels of transition metals placed likewise, HSE06 was 0.18 eV off on average (13% of the gap). That passed our check. Against 9 measured levels in insulators, which are less surely assigned, HSE06 gave a value for 7, and was 0.54 eV off on average (8% of the insulator's calculated gap), mostly too low. That missed our marks, but beat predicting no change between like cases. Against 36 measured valence offsets at insulators, HSE06 was 0.73 eV off on average (36% of their size), mostly too low. That missed our marks, but beat predicting no change between like cases. HSE06's isotropic hyperfine couplings were a median of 22% from 9 measured ones. That missed our marks, but beat predicting no change between like cases."], "members": [{"member": "at a depth of 0.0 Å (O113, which was bonded to three Hf and one In)", "note": "In HSE06 these two charges are never the lowest together. In HSE06's charge +5, +4, +3 and +2 the passivated vacancy has moved or spread, by the test that the bare one has. Such a charge's energies and levels include that rearrangement. With the passivant: In HSE06 these atoms have left their sites in the clean stack, by up to 2.6 Å: in charge +5, N251, O55 and O89; in charge +4, O130; in charge +3, N251 and O89; in charge +2, N251 and O225. The energies and levels of such a charge include that rearrangement. With the passivant: In charge +4 and +1 the atoms ended in different forms in HSE06 and r²SCAN, so part of their difference is one of structure. ", "HISS": 2.14, "TASK": 0.84, "r²SCAN": 0.91}, {"member": "at a depth of 1.0 Å (O68, which was bonded to three Hf and one In)", "note": "In HSE06 these two charges are never the lowest together. In HSE06's charge +5 and +4 the passivated vacancy has moved or spread, by the test that the bare one has. Such a charge's energies and levels include that rearrangement. With the passivant: In HSE06 these atoms have left their sites in the clean stack, by up to 2.8 Å: in charge +5 and +4, N251 and O197; in charge +3 and +2, O61 and O202. The energies and levels of such a charge include that rearrangement. With the passivant: In charge +3 and +2 the atoms ended in different forms in HSE06 and r²SCAN, so part of their difference is one of structure. ", "HSE06": 1.54, "HISS": 2.08, "TASK": 0.9, "r²SCAN": 0.92}, {"member": "at a depth of 2.0 Å (O224, which was bonded to three Hf and one In)", "note": "In HSE06 these two charges are never the lowest together. In HSE06's charge +5 the passivant has left the vacancy's neighbours, and bonds only to O197 and O243. The vacancy has itself moved or spread, so that charge's energies and levels include a rearrangement, which the bare defect's may lack. In HSE06's charge +4 and +3 the passivated vacancy has moved or spread, by the test that the bare one has. Such a charge's energies and levels include that rearrangement. With the passivant: In HSE06 these atoms have left their sites in the clean stack, by up to 3.2 Å: in charge +5, +2 and +1, O197; in charge +4 and +3, N251 and O197. The energies and levels of such a charge include that rearrangement. With the passivant: In charge +2 the atoms ended in different forms in HSE06 and r²SCAN, so part of their difference is one of structure. With the passivant: In HSE06's charge +5, +4, +3 and +2 the stack has rebonded well beyond the defect, and an atom over 5 Å away has moved by over 1 Å. Its energy and levels include that rearrangement. ", "HSE06": 1.79, "HISS": 2.38, "TASK": 1.17, "r²SCAN": 1.09}, {"member": "at a depth of 5.4 Å (O219, which was bonded to two Hf)", "note": "In HSE06 these two charges are never the lowest together. Bare: In r²SCAN charge +2 lies 0.83 eV lower, by its relaxation alone, once the defect has moved to a site nearby, which isn't counted here. With the passivant: In HSE06 these atoms have left their sites in the clean stack, by up to 2.1 Å: in charge +5, +4, +3 and +1, O171; in charge +2, O171 and O210. The energies and levels of such a charge include that rearrangement. With the passivant: In charge +5 and +2 the atoms ended in different forms in HSE06 and r²SCAN, so part of their difference is one of structure. With the passivant: In HSE06 the far atoms' potential fits the model of charge +5 and +4 poorly, so its correction is less sure.", "HSE06": 1.23, "HISS": 1.75, "TASK": 0.77, "r²SCAN": 0.62}]}, {"quantity": "the level +4/+1 with the passivant, in eV over the valence edge of amorphous In₂O₃", "methods_and_checks": ["Plane-wave PAW DFT, with waves that fade out about a cutoff of 510 eV and end at 561, the one k-point (¼, ¼, ¼) and 0.01 eV of Gaussian smearing. The meta-GGA r²SCAN and the screened hybrid HSE06 each relaxed all the atoms, at a fixed lattice. The learned potential PET-MAD proposed the forms. Each defect is in its lowest held charge, and a group such as OH is whole unless a note says otherwise. A layer's band edges are calculated apart, in the same functional on a k-mesh, and lined up by the potential at its inner atoms. They are the bulk material's, and lack a thin layer's confinement, though a monolayer's are those of the lone sheet. A crystal's have r²SCAN's shift from spin–orbit coupling, which nothing else has, and a glass's lie in the tails of its bands. Against 10 measured activation energies of H₂'s reaction with dangling bonds and of the H's loss, with zero-point terms, HSE06 was 0.35 eV off on average (16% of their size). That missed our marks, but beat predicting no change between like cases. The others' mean misses were: HISS 0.36 eV (17%), r²SCAN 0.39 eV (18%). At the Si and Ge of a channel, its barriers counted from H₂ in the gas were on average 0.33 eV too low (21%), and its energies to free an H atom 0.48 eV too high (18%). Some of the measured barriers count from H₂ dissolved in the oxide, which could move that first error by 0.1 eV (6%) either way. Those are all in Si, SiGe, SiC or SiO₂, and no other material's, passivant's or step's energy was checked. r²SCAN's anharmonic X–H stretches were on average 2.6% from 12 measured ones, some of them on free surfaces. That failed our check, as it did no better between like cases than predicting no change. Against 10 measured levels of dangling bonds at Si and SiC under SiO₂, HSE06 was 0.58 eV off on average (28% of the gap). That failed our check, as it did no better between like cases than predicting no change. On Si its +1/0 levels were on average 0.31 eV too low (28%), and its 0/−1 levels 0.13 eV too high (12%). On SiC those of a C adatom over a second-layer C, which may not be the measured centre, were 2.01 eV too high (62%). Against 46 measured levels of main-group defects in bulk crystals, placed in the middle of such stacks' channels, HSE06 gave a value for 43, and was 0.13 eV off on average (7% of the gap). That missed our marks, but beat predicting no change between like cases. Against 24 measured levels of transition metals placed likewise, HSE06 was 0.18 eV off on average (13% of the gap). That passed our check. Against 9 measured levels in insulators, which are less surely assigned, HSE06 gave a value for 7, and was 0.54 eV off on average (8% of the insulator's calculated gap), mostly too low. That missed our marks, but beat predicting no change between like cases. Against 36 measured valence offsets at insulators, HSE06 was 0.73 eV off on average (36% of their size), mostly too low. That missed our marks, but beat predicting no change between like cases. HSE06's isotropic hyperfine couplings were a median of 22% from 9 measured ones. That missed our marks, but beat predicting no change between like cases."], "members": [{"member": "at a depth of 2.0 Å (O224, which was bonded to three Hf and one In)", "note": "In HSE06's charge +5 the passivant has left the vacancy's neighbours, and bonds only to O197 and O243. The vacancy has itself moved or spread, so that charge's energies and levels include a rearrangement, which the bare defect's may lack. In HSE06's charge +4 and +3 the passivated vacancy has moved or spread, by the test that the bare one has. Such a charge's energies and levels include that rearrangement. With the passivant: In HSE06 these atoms have left their sites in the clean stack, by up to 3.2 Å: in charge +5, +2 and +1, O197; in charge +4 and +3, N251 and O197. The energies and levels of such a charge include that rearrangement. With the passivant: In charge +2 the atoms ended in different forms in HSE06 and r²SCAN, so part of their difference is one of structure. With the passivant: In HSE06's charge +5, +4, +3 and +2 the stack has rebonded well beyond the defect, and an atom over 5 Å away has moved by over 1 Å. Its energy and levels include that rearrangement. ", "HSE06": 2.01, "HISS": 2.52, "TASK": 1.24, "r²SCAN": 1.17}, {"member": "at a depth of 5.4 Å (O219, which was bonded to two Hf)", "note": "Bare: In r²SCAN charge +2 lies 0.83 eV lower, by its relaxation alone, once the defect has moved to a site nearby, which isn't counted here. With the passivant: In HSE06 these atoms have left their sites in the clean stack, by up to 2.1 Å: in charge +5, +4, +3 and +1, O171; in charge +2, O171 and O210. The energies and levels of such a charge include that rearrangement. With the passivant: In charge +5 and +2 the atoms ended in different forms in HSE06 and r²SCAN, so part of their difference is one of structure. With the passivant: In HSE06 the far atoms' potential fits the model of charge +5 and +4 poorly, so its correction is less sure.", "HSE06": 1.56, "HISS": 2.1, "r²SCAN": 0.7}]}, {"quantity": "the level +1/−1 with the passivant, in eV over the valence edge of amorphous In₂O₃", "methods_and_checks": ["Plane-wave PAW DFT, with waves that fade out about a cutoff of 510 eV and end at 561, the one k-point (¼, ¼, ¼) and 0.01 eV of Gaussian smearing. The meta-GGA r²SCAN and the screened hybrid HSE06 each relaxed all the atoms, at a fixed lattice. The learned potential PET-MAD proposed the forms. Each defect is in its lowest held charge, and a group such as OH is whole unless a note says otherwise. A layer's band edges are calculated apart, in the same functional on a k-mesh, and lined up by the potential at its inner atoms. They are the bulk material's, and lack a thin layer's confinement, though a monolayer's are those of the lone sheet. A crystal's have r²SCAN's shift from spin–orbit coupling, which nothing else has, and a glass's lie in the tails of its bands. Against 10 measured activation energies of H₂'s reaction with dangling bonds and of the H's loss, with zero-point terms, HSE06 was 0.35 eV off on average (16% of their size). That missed our marks, but beat predicting no change between like cases. The others' mean misses were: HISS 0.36 eV (17%), r²SCAN 0.39 eV (18%). At the Si and Ge of a channel, its barriers counted from H₂ in the gas were on average 0.33 eV too low (21%), and its energies to free an H atom 0.48 eV too high (18%). Some of the measured barriers count from H₂ dissolved in the oxide, which could move that first error by 0.1 eV (6%) either way. Those are all in Si, SiGe, SiC or SiO₂, and no other material's, passivant's or step's energy was checked. r²SCAN's anharmonic X–H stretches were on average 2.6% from 12 measured ones, some of them on free surfaces. That failed our check, as it did no better between like cases than predicting no change. Against 10 measured levels of dangling bonds at Si and SiC under SiO₂, HSE06 was 0.58 eV off on average (28% of the gap). That failed our check, as it did no better between like cases than predicting no change. On Si its +1/0 levels were on average 0.31 eV too low (28%), and its 0/−1 levels 0.13 eV too high (12%). On SiC those of a C adatom over a second-layer C, which may not be the measured centre, were 2.01 eV too high (62%). Against 46 measured levels of main-group defects in bulk crystals, placed in the middle of such stacks' channels, HSE06 gave a value for 43, and was 0.13 eV off on average (7% of the gap). That missed our marks, but beat predicting no change between like cases. Against 24 measured levels of transition metals placed likewise, HSE06 was 0.18 eV off on average (13% of the gap). That passed our check. Against 9 measured levels in insulators, which are less surely assigned, HSE06 gave a value for 7, and was 0.54 eV off on average (8% of the insulator's calculated gap), mostly too low. That missed our marks, but beat predicting no change between like cases. Against 36 measured valence offsets at insulators, HSE06 was 0.73 eV off on average (36% of their size), mostly too low. That missed our marks, but beat predicting no change between like cases. HSE06's isotropic hyperfine couplings were a median of 22% from 9 measured ones. That missed our marks, but beat predicting no change between like cases."], "members": [{"member": "at a depth of 2.0 Å (O224, which was bonded to three Hf and one In)", "note": "In HSE06's charge +5 the passivant has left the vacancy's neighbours, and bonds only to O197 and O243. The vacancy has itself moved or spread, so that charge's energies and levels include a rearrangement, which the bare defect's may lack. In HSE06's charge +4 and +3 the passivated vacancy has moved or spread, by the test that the bare one has. Such a charge's energies and levels include that rearrangement. With the passivant: In HSE06 these atoms have left their sites in the clean stack, by up to 3.2 Å: in charge +5, +2 and +1, O197; in charge +4 and +3, N251 and O197. The energies and levels of such a charge include that rearrangement. With the passivant: In charge +2 the atoms ended in different forms in HSE06 and r²SCAN, so part of their difference is one of structure. With the passivant: In HSE06's charge +5, +4, +3 and +2 the stack has rebonded well beyond the defect, and an atom over 5 Å away has moved by over 1 Å. Its energy and levels include that rearrangement. ", "HSE06": 2.3, "HISS": 2.77, "TASK": 1.56, "r²SCAN": 1.49}, {"member": "at a depth of 5.4 Å (O219, which was bonded to two Hf)", "note": "Bare: In r²SCAN charge +2 lies 0.83 eV lower, by its relaxation alone, once the defect has moved to a site nearby, which isn't counted here. With the passivant: In HSE06 these atoms have left their sites in the clean stack, by up to 2.1 Å: in charge +5, +4, +3 and +1, O171; in charge +2, O171 and O210. The energies and levels of such a charge include that rearrangement. With the passivant: In charge +5 and +2 the atoms ended in different forms in HSE06 and r²SCAN, so part of their difference is one of structure. With the passivant: In HSE06 the far atoms' potential fits the model of charge +5 and +4 poorly, so its correction is less sure.", "HSE06": 1.87, "HISS": 2.35, "TASK": 1.16, "r²SCAN": 1.07}], "agreement": {"margin": 0.05, "HISS against HSE06": {"on_each_member's_sign": {"agree": 2, "disagree": 0}, "on_each_pair's_order": {"agree": 1, "disagree": 0}, "mean_difference": 0.475, "mean_absolute_difference_as_percent_of_the_mean_size": 22.8, "mean_absolute_difference_in_changes_between_members_as_percent_of_their_mean_size": 2.3}, "TASK against HSE06": {"on_each_member's_sign": {"agree": 2, "disagree": 0}, "on_each_pair's_order": {"agree": 1, "disagree": 0}, "mean_difference": -0.725, "mean_absolute_difference_as_percent_of_the_mean_size": 34.8, "mean_absolute_difference_in_changes_between_members_as_percent_of_their_mean_size": 7.0}, "r²SCAN against HSE06": {"on_each_member's_sign": {"agree": 2, "disagree": 0}, "on_each_pair's_order": {"agree": 1, "disagree": 0}, "mean_difference": -0.805, "mean_absolute_difference_as_percent_of_the_mean_size": 38.6, "mean_absolute_difference_in_changes_between_members_as_percent_of_their_mean_size": 2.3}}}]}